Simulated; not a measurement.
{"formula": "VCr3", "space_group": "Cmcm", "property": "plasma frequency and Fermi velocity", "method": {"name": "r²SCAN", "program": "The DFT code and BoltzTraP2 26.3.1", "known_error": "In our tests on 28 metals, its plasma frequencies missed the measured ones by 13% in the median and were mostly too high, most of all in the magnets Fe and FeSn, at 1.7 and 2.6 times the measured."}, "notes": ["BoltzTraP2 interpolated the bands from 2253 irreducible k-points. The sums over the Fermi surface are at 300 K, without spin–orbit coupling. The plasma frequency is Drude's, unscreened. All electrons are taken to have one mean free path λ, which isn't calculated. Correlations that make electrons heavier are left out.", "These are the figures of the magnetic order that is given, and can change much with that order.", "The remaining notes are on the crystal's structure and ground state.", "r²SCAN puts the magnetic metals Cr, Fe and Co too low in energy beside many of their compounds, so one that has been made can seem unstable, most of all where that element is among its competing phases.", "r²SCAN can give a metal moments that are too large, or that the real one lacks, and can choose the wrong order."], "values": {"plasma_frequency_eV": 4.51, "rms_fermi_velocity_1e5_m_per_s": 4.26, "resistivity_times_mean_free_path_1e-16_ohm_m2": 11.7, "lowest_plasma_frequency_eV": 4.3, "highest_plasma_frequency_eV": 4.86, "resistivity_times_mean_free_path_along_best_axis_1e-16_ohm_m2": 9.85, "resistivity_times_mean_free_path_along_worst_axis_1e-16_ohm_m2": 13.8, "spin_polarisation_of_current_percent": 0}, "structure": {"cell": {"a": 5.925, "b": 8.338, "c": 4.168}, "sites": [["V", "4c", 0, 0.1224, 0.25], ["Cr", "4c", 0, 0.6251, 0.25], ["Cr", "8g", 0.2491, 0.375, 0.25]], "relaxed_in": "r²SCAN", "starting_structure": "a calculated one from the Open Quantum Materials Database"}, "ground_state": {"method": "r²SCAN", "program": "dft", "energy_above_hull_meV_per_atom": 27, "magnetic_order": "ferrimagnetic"}, "notes_on_the_results": {"notes": ["The plasma frequency is 4.86 eV along a, 4.37 along c and 4.30 along b, with a root mean square of 4.51.", "The resistivity times λ is 9.85 × 10⁻¹⁶ Ω m² along a, 12.2 along c and 13.8 along b, with a harmonic mean of 11.7.", "The mean plasma frequency is 3.19 eV for the majority spin and 3.19 eV for the minority spin, which add in squares. In these sums the two spins have 0.12 and 0.43 states per eV and atom, with root-mean-square velocities of 6.46 and 3.41 × 10⁵ m/s. With one relaxation time, the current's spin polarisation is 0%."]}, "run_times": {"this_property": ["r²SCAN single point with band energies, 10 runs (8 atoms, 864 k-points, spin-polarised): from 16 s (bands at 128 k-points) to 32 s (bands at 751 k-points) on 16 vCPUs (AMD EPYC), summing to 3.6 min.", "BoltzTraP2, band interpolation and Boltzmann transport, 4 runs (8 atoms, 17 bands): from 12 s (128 irreducible k-points) to 55 s (2,253 irreducible k-points) on 4 vCPUs (AMD EPYC), summing to 1.7 min.", "Together these used 65 vCPU-minutes."]}}